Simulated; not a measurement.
{"material": "P6₃/mmc La(0001) on P-6m2 NbN(10-11)", "family": "joints between two conductors", "design": {"substrate": "NbN P-6m2", "film": "La", "fit": 1}, "method": "One abrupt interface between two stoichiometric slabs in vacuum, at 0 K, with the film strained to the substrate. Indices are on the axes of each space group's standard setting. Each crystal was relaxed beforehand in r²SCAN+rVV10 in VASP. The learned potential PET-MAD ranked its faces and endings, and with D3 chose the arrangement, and but for magnetic metals and some other magnets set the film's thinning and inner displacements and each slab's far face, which DFT holds as they are. r²SCAN+rVV10 in our DFT code (PAW, 480 eV, dipole correction) relaxed up to 6 Å on each side of the interface, and the same atoms of each slab alone, for up to three pairs of endings. The values are those of the pair with the highest work of separation less the cost of its two cuts, which is the potential's less what the bare slabs gain in DFT.", "check_against_measurements": {"summary": "The works were compared with published values for 30 pairs. The 6 pairs of solid elements, whose values rest on estimated surface energies, were 0.27 J/m² off (root mean square), but the 24 of a metal on a carbide, nitride or boride, mostly measured as liquid drops and then raised by 28% (the median by which the solid metals' calculated surface energies exceed their liquids' measured surface tensions), were 1.3 J/m² too high on average, and their differences hardly beat predicting none (1.15 against 1.26 J/m²). The work functions of 41 faces, nearly all of elements, were 0.31 eV off, and 0.11 eV too low on average. Works between other compounds, and the distance, are unchecked. About a fifth of the library was added after this comparison: most of its magnets, ordered alloys and semimetals, every crystal of over 24 atoms, and those with Pr, Nd or a noble gas.", "properties": {"work of separation": {"bar": "missed, with an error in a change of 1.18 J/m², against a bar of 0.45 and 1.44 for predicting no change", "least_change_taken_as_resolved": "1.45 J/m²"}, "contact potential": {"bar": "missed, with an error in a change of 0.41 eV, against a bar of 0.30 and 0.82 for predicting no change", "least_change_taken_as_resolved": "0.45 eV"}}}, "warnings": ["Nothing tests how far the two crystals would react in time, or whether this interface could be grown. Other faces, endings or oxygen contents can give very different values."], "caution": "Some of these results are doubtful; see the notes after them.", "substrate": {"formula": "NbN", "space_group": "P-6m2", "lattice_lengths_A": [2.948, 2.948, 2.873], "face": "(10-11)", "cells_in_the_ending": 1, "outer_planes_before_relaxing": "Nb, N at 0.3 Å, Nb at 1.9 Å, N at 2.2 Å", "on_the_relaxed_bare_face": "each element's outermost atom lies at a depth of 0.0 Å for Nb and 0.3 Å for N", "bare_work_function_eV": 3.64}, "film": {"formula": "La", "space_group": "P6_3/mmc", "lattice_lengths_A": [3.75, 3.75, 11.956], "face": "(0001)", "cells_in_the_ending": 1, "outer_planes_before_relaxing": "La, La at 3.0 Å", "note": "The lattice lengths are the unstrained crystal's, and the bare levels the strained film's.", "bare_work_function_eV": 3.32}, "fit": "8 cells of La(0001) on 9 of NbN(10-11), with [11-20] along [10-1-2], in 102.0 Å² and 158 atoms; the film is strained by +2.5% and +2.1% in the plane and −2.3% along its normal", "values": {"work_of_separation_J_per_m2": 2.63, "shortest_distance_across_A": 2.7, "contact_potential_eV": -0.32}, "standard_errors": {}, "definitions": {"work_of_separation_J_per_m2": "The energy to part the interface into two relaxed slabs, with the film still strained.", "shortest_distance_across_A": "The shortest distance between an atom of the substrate and one of the film.", "contact_potential_eV": "The film's work function less the substrate's, on the bare faces that join."}, "search": ["the learned potential PET-MAD, with D3's dispersion, relaxed 32 placings, and has a work of separation of 2.93 J/m² for this one", "NbN ends, before relaxing and in one cell of its face, in Nb, N at 0.3 Å, Nb at 1.9 Å, N at 2.2 Å", "La ends, before relaxing and in one cell of its face, in La, La at 3.0 Å"], "other_endings": [], "bonding": "shortest distance across 2.70 Å (La–N, the film's atom first); contacts within 1.17 times their covalent radii and 0.7 Å of both atoms' shortest: La–N 8.8 per nm² at 2.70–3.09 Å, La–Nb 15.7 per nm² at 2.91–3.49 Å", "structure": {"cell_A": [[0.0, 7.687, 0.0], [-13.266, 3.843, 0.0], [0.0, 0.0, 35.84]], "symbols": "N Nb N Nb N Nb N Nb N Nb N Nb N Nb N Nb N Nb N Nb N Nb N Nb N Nb N Nb N Nb N Nb N Nb N Nb N Nb N Nb N Nb N Nb N Nb N Nb N Nb N Nb N Nb N Nb N Nb N Nb N Nb N Nb N Nb N Nb N Nb N Nb N Nb N Nb N Nb N Nb N Nb N Nb N Nb N Nb N Nb N Nb N Nb N Nb N Nb N Nb N Nb N Nb N Nb N Nb N Nb N Nb N Nb N Nb N Nb N Nb N Nb N Nb N Nb La La La La La La La La La La La La La La La La La La La La La La La La La La La La La La La La", "substrate_atoms": 126, "positions_from_the_learned_potential_A": [[-8.84, 2.88, 6.67], [-10.31, 9.09, 6.92], [-8.84, 8.53, 8.5], [-8.84, 3.04, 8.8], [-10.32, 10.22, 10.41], [-8.84, 8.59, 10.72], [-10.32, 8.08, 12.31], [-10.32, 10.29, 12.63], [-8.85, 9.78, 14.23], [-10.32, 8.14, 14.54], [-10.32, 3.8, 16.13], [-8.85, 9.85, 16.48], [-10.35, 9.39, 18.05], [-11.83, 7.66, 18.31], [-7.37, 6.73, 6.67], [-8.84, 5.25, 6.92], [-7.37, 4.69, 8.5], [-7.37, 6.88, 8.8], [-8.84, 6.38, 10.41], [-7.37, 4.75, 10.72], [-8.84, 4.24, 12.31], [-8.84, 6.44, 12.63], [-7.37, 5.94, 14.23], [-8.84, 4.3, 14.54], [-8.85, 7.65, 16.12], [-7.36, 6.0, 16.48], [-8.83, 5.54, 18.03], [-10.27, 3.87, 18.34], [-5.9, 2.88, 6.67], [-7.36, 9.09, 6.92], [-5.9, 8.53, 8.5], [-5.89, 3.04, 8.8], [-7.37, 2.54, 10.41], [-5.9, 8.59, 10.72], [-7.37, 8.08, 12.31], [-7.37, 2.6, 12.63], [-5.9, 2.1, 14.23], [-7.37, 8.14, 14.54], [-7.37, 3.8, 16.13], [-5.9, 2.15, 16.48], [-7.4, 9.39, 18.04], [-8.92, 7.72, 18.31], [-4.42, 6.73, 6.67], [-5.89, 5.25, 6.92], [-4.42, 4.69, 8.5], [-4.42, 6.88, 8.8], [-5.9, 6.38, 10.41], [-4.42, 4.75, 10.72], [-5.9, 4.24, 12.31], [-5.9, 6.44, 12.63], [-4.42, 5.94, 14.23], [-5.89, 4.3, 14.54], [-5.9, 7.64, 16.13], [-4.42, 6.0, 16.49], [-5.87, 5.54, 18.05], [-7.32, 3.87, 18.33], [-2.95, 2.88, 6.67], [-4.42, 1.41, 6.92], [-2.95, 8.53, 8.5], [-2.95, 3.04, 8.8], [-4.42, 2.54, 10.41], [-2.95, 0.9, 10.72], [-4.42, 8.08, 12.31], [-4.42, 2.6, 12.63], [-2.95, 2.09, 14.22], [-4.43, 8.14, 14.54], [-4.43, 3.8, 16.13], [-2.96, 2.15, 16.46], [-4.44, 1.69, 18.04], [-5.96, 7.7, 18.34], [-1.47, 6.73, 6.67], [-2.94, 5.25, 6.92], [-1.47, 4.69, 8.5], [-1.47, 6.88, 8.8], [-2.95, 6.38, 10.41], [-1.47, 4.75, 10.72], [-2.95, 4.24, 12.31], [-2.95, 6.44, 12.63], [-1.48, 5.94, 14.23], [-2.95, 4.3, 14.54], [-2.95, 7.64, 16.12], [-1.47, 6.0, 16.48], [-2.92, 5.54, 18.05], [-4.35, 3.84, 18.34], [-13.27, 6.73, 6.67], [-1.47, 1.41, 6.92], [-13.27, 4.69, 8.5], [-13.26, 6.88, 8.8], [-1.47, 2.54, 10.41], [-13.27, 4.75, 10.72], [-1.47, 8.08, 12.31], [-1.47, 2.6, 12.63], [-0.0, 2.09, 14.22], [-1.48, 0.45, 14.53], [-1.48, 3.79, 16.11], [-13.26, 5.98, 16.45], [-1.48, 1.66, 18.0], [-2.97, 7.71, 18.32], [-11.79, 10.57, 6.67], [-13.26, 9.09, 6.92], [-11.79, 8.53, 8.5], [-11.79, 10.72, 8.8], [-13.27, 10.22, 10.41], [-11.79, 8.59, 10.72], [-0.0, 4.24, 12.31], [-13.27, 10.29, 12.63], [-11.79, 9.78, 14.23], [-0.0, 4.3, 14.54], [-0.0, 7.64, 16.13], [-11.8, 9.84, 16.49], [-0.01, 5.53, 18.08], [-1.45, 3.83, 18.27], [-10.32, 6.73, 6.67], [-11.79, 5.25, 6.92], [-10.32, 4.69, 8.5], [-10.32, 6.88, 8.8], [-11.79, 6.38, 10.41], [-10.32, 4.75, 10.72], [-11.79, 4.24, 12.31], [-11.79, 6.44, 12.63], [-10.32, 5.94, 14.22], [-11.79, 4.29, 14.54], [-11.8, 7.64, 16.13], [-10.31, 5.99, 16.47], [-11.79, 5.51, 18.02], [-13.26, 3.86, 18.34], [-7.28, 4.78, 29.17], [-5.06, 4.78, 26.45], [-6.47, 3.17, 23.53], [-5.41, 5.58, 20.7], [-10.6, 6.7, 29.17], [-8.37, 6.7, 26.45], [-9.71, 4.39, 23.43], [-8.54, 5.84, 20.69], [-0.65, 4.78, 29.17], [-11.69, 8.62, 26.45], [-13.04, 7.05, 23.46], [-11.25, 9.58, 20.63], [-3.97, 6.7, 29.17], [-1.74, 6.7, 26.45], [-3.1, 4.44, 23.39], [-1.73, 5.93, 20.54], [-7.28, 8.62, 29.17], [-5.06, 8.62, 26.45], [-6.54, 7.05, 23.55], [-4.6, 1.64, 20.74], [-10.6, 10.55, 29.17], [-8.37, 2.85, 26.45], [-9.75, 8.3, 23.43], [-7.74, 9.63, 20.68], [-0.65, 0.94, 29.17], [-11.69, 4.78, 26.45], [-13.18, 10.81, 23.46], [-11.72, 5.47, 20.74], [-3.97, 2.86, 29.17], [-1.74, 2.85, 26.45], [-3.0, 8.26, 23.51], [-1.53, 1.93, 20.67]], "relaxed_positions_A": [[-8.84, 2.88, 6.67], [-10.31, 9.09, 6.92], [-8.84, 8.53, 8.5], [-8.84, 3.04, 8.8], [-10.32, 10.22, 10.41], [-8.84, 8.59, 10.72], [-10.32, 8.08, 12.31], [-10.32, 10.29, 12.63], [-8.85, 9.78, 14.22], [-10.32, 8.14, 14.54], [-10.32, 3.8, 16.13], [-8.85, 9.85, 16.46], [-10.37, 9.39, 18.04], [-11.86, 7.64, 18.31], [-7.37, 6.73, 6.67], [-8.84, 5.25, 6.92], [-7.37, 4.69, 8.5], [-7.37, 6.88, 8.8], [-8.84, 6.38, 10.41], [-7.37, 4.75, 10.72], [-8.84, 4.24, 12.31], [-8.84, 6.44, 12.63], [-7.37, 5.94, 14.23], [-8.84, 4.3, 14.54], [-8.85, 7.65, 16.13], [-7.37, 6.01, 16.47], [-8.82, 5.56, 18.04], [-10.26, 3.87, 18.35], [-5.9, 2.88, 6.67], [-7.36, 9.09, 6.92], [-5.9, 8.53, 8.5], [-5.89, 3.04, 8.8], [-7.37, 2.54, 10.41], [-5.9, 8.59, 10.72], [-7.37, 8.08, 12.31], [-7.37, 2.6, 12.63], [-5.9, 2.1, 14.23], [-7.37, 8.14, 14.54], [-7.36, 3.81, 16.12], [-5.91, 2.15, 16.47], [-7.4, 9.4, 18.03], [-8.92, 7.74, 18.32], [-4.42, 6.73, 6.67], [-5.89, 5.25, 6.92], [-4.42, 4.69, 8.5], [-4.42, 6.88, 8.8], [-5.9, 6.38, 10.41], [-4.42, 4.75, 10.72], [-5.9, 4.24, 12.31], [-5.9, 6.44, 12.63], [-4.42, 5.94, 14.23], [-5.9, 4.3, 14.54], [-5.9, 7.64, 16.14], [-4.42, 6.0, 16.48], [-5.86, 5.53, 18.05], [-7.36, 3.89, 18.33], [-2.95, 2.88, 6.67], [-4.42, 1.41, 6.92], [-2.95, 8.53, 8.5], [-2.95, 3.04, 8.8], [-4.42, 2.54, 10.41], [-2.95, 0.9, 10.72], [-4.42, 8.08, 12.31], [-4.42, 2.6, 12.63], [-2.95, 2.09, 14.22], [-4.43, 8.14, 14.54], [-4.42, 3.79, 16.13], [-2.96, 2.14, 16.45], [-4.45, 1.69, 18.04], [-5.97, 7.7, 18.36], [-1.47, 6.73, 6.67], [-2.94, 5.25, 6.92], [-1.47, 4.69, 8.5], [-1.47, 6.88, 8.8], [-2.95, 6.38, 10.41], [-1.47, 4.75, 10.72], [-2.95, 4.24, 12.31], [-2.95, 6.44, 12.63], [-1.48, 5.94, 14.22], [-2.95, 4.3, 14.54], [-2.95, 7.64, 16.13], [-1.48, 6.01, 16.47], [-2.92, 5.55, 18.04], [-4.35, 3.82, 18.32], [-13.27, 6.73, 6.67], [-1.47, 1.41, 6.92], [-13.27, 4.69, 8.5], [-13.26, 6.88, 8.8], [-1.47, 2.54, 10.41], [-13.27, 4.75, 10.72], [-1.47, 8.08, 12.31], [-1.47, 2.6, 12.63], [-0.0, 2.09, 14.22], [-1.48, 0.45, 14.54], [-1.48, 3.8, 16.11], [-13.26, 5.98, 16.45], [-1.47, 1.68, 18.02], [-2.94, 7.74, 18.35], [-11.79, 10.57, 6.67], [-13.26, 9.09, 6.92], [-11.79, 8.53, 8.5], [-11.79, 10.72, 8.8], [-13.27, 10.22, 10.41], [-11.79, 8.59, 10.72], [0.0, 4.24, 12.31], [-13.27, 10.29, 12.63], [-11.79, 9.78, 14.23], [-0.0, 4.3, 14.54], [0.0, 7.64, 16.13], [-11.8, 9.84, 16.48], [-0.02, 5.54, 18.06], [-1.47, 3.82, 18.28], [-10.32, 6.73, 6.67], [-11.79, 5.25, 6.92], [-10.32, 4.69, 8.5], [-10.32, 6.88, 8.8], [-11.79, 6.38, 10.41], [-10.32, 4.75, 10.72], [-11.79, 4.24, 12.31], [-11.79, 6.44, 12.63], [-10.32, 5.94, 14.22], [-11.79, 4.29, 14.54], [-11.8, 7.63, 16.13], [-10.31, 5.99, 16.46], [-11.78, 5.5, 18.04], [-13.3, 3.87, 18.36], [-7.61, 4.66, 29.49], [-5.38, 4.65, 26.77], [-6.05, 2.92, 23.9], [-5.37, 5.22, 20.71], [-10.92, 6.58, 29.49], [-8.7, 6.58, 26.77], [-9.44, 4.42, 23.76], [-8.38, 6.12, 20.8], [-0.97, 4.66, 29.49], [-12.01, 8.5, 26.77], [-12.65, 6.81, 23.81], [-11.25, 9.3, 20.63], [-4.29, 6.58, 29.49], [-2.06, 6.58, 26.77], [-2.82, 4.52, 23.75], [-1.76, 5.99, 20.57], [-7.61, 8.5, 29.49], [-5.38, 8.5, 26.77], [-6.12, 6.78, 23.83], [-4.63, 1.42, 20.72], [-10.92, 10.43, 29.49], [-8.7, 2.73, 26.77], [-9.44, 8.41, 23.86], [-7.74, 9.85, 20.74], [-0.97, 0.82, 29.49], [-12.01, 4.65, 26.77], [-12.81, 10.58, 23.78], [-11.64, 5.18, 20.74], [-4.29, 2.74, 29.49], [-2.06, 2.73, 26.77], [-2.77, 8.35, 23.8], [-1.35, 2.2, 20.8]], "largest_force_eV_per_A": 0.125}, "notes_on_the_results": {"warnings": ["In the joined cell, through much of the slab of La, some distances between neighbours have changed by about 0.3 Å beyond any strain, so it may no longer have the structure that is named.", "Relaxation hadn't settled in the joined cell (0.12 eV/Å)."]}, "run_times": ["structure search with the learned potential PET-MAD and D3 (158 atoms): 197 s on 16 vCPUs (Intel Xeon).", "r²SCAN+rVV10 relaxation of a slab in our DFT code, 4 runs (32 to 158 atoms): 465 to 4,272 s each on 16 vCPUs (Intel Xeon).", "r²SCAN+rVV10 single point of a slab in our DFT code (158 atoms): 766 s on 60 vCPUs (Intel Xeon).", "r²SCAN+rVV10 relaxation of a slab in our DFT code (126 atoms): 304 s on 16 vCPUs (Intel Xeon).", "r²SCAN+rVV10 single point of a slab in our DFT code (126 atoms): 167 s on 16 vCPUs (Intel Xeon).", "r²SCAN+rVV10 single point of a slab in our DFT code (32 atoms): 283 s on 16 vCPUs (Intel Xeon)."]}